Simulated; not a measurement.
{"formula": "Mg6NiMnO8", "space_group": "P4/mmm", "property": "infrared spectrum", "method": {"name": "r²SCAN+U (U = 2.4 eV on Ni and 1.7 eV on Mn), from the harmonic vibrations at Γ and the Born charges, with those charges from Berry phases, and with the electronic permittivity in HSE06", "program": "dft", "known_error": "In our tests of r²SCAN on 200 measured infrared and Raman lines of 41 crystals, half of the frequencies were within 1.6% and nine in ten within 7%, soft ones worst, but no intensity was compared with a measurement; none of those tests was on a magnet."}, "notes": ["In our tests HSE06's electronic permittivity was 5% below the measured one in MnO, and 7 to 25% below PBEsol+U's in four oxides.", "By symmetry, the optical modes are 3A1g + B1g + 4Eg, seen in Raman spectra alone; 8A2u + 11Eu, seen in infrared spectra alone; and 3B2u, seen in neither.", "Only a few kinds of bond are examined in naming a mode's motion, so it may also stretch others.", "The magnetic order has less symmetry than the atoms, and the modes are averaged over its domains, so any splitting that it causes is left out.", "The lines are at their harmonic, transverse frequencies. Stability away from Γ wasn't calculated. Intensities are areas, averaged over directions and for a mole of the formula as it's written. A relative one has the largest as 100, and is null where symmetry forbids the line. Brackets give the direction of the field that is absorbed. Only the main shares of the kinetic energy are given.", "The remaining notes are on the crystal's structure and ground state.", "In our tests on oxides, the gap in r²SCAN with a U missed measured ones by 0.5 eV on average, and was about as often too wide as too narrow.", "r²SCAN+U can choose the wrong magnetic order, or give one to a crystal that really has none."], "caution": "The crystal's structure or ground state is in some doubt; see the notes after the results.", "values": {"infrared_active_lines": 19, "strongest_line_cm-1": 363, "its_intensity_km_per_mol": 5139, "total_intensity_km_per_mol": 9705, "highest_polar_longitudinal_frequency_cm-1": 702, "lines": [{"frequency_cm-1": 167, "symmetry": "Eu (⊥ c)", "relative_intensity": 0, "raman_active": false, "kinetic_energy": "Mn 33%, Mg 27%, Ni 21%"}, {"frequency_cm-1": 195, "symmetry": "A2u (∥ c)", "relative_intensity": 0, "raman_active": false, "kinetic_energy": "Ni 46%, Mn 46%"}, {"frequency_cm-1": 204, "symmetry": "Eu (⊥ c)", "relative_intensity": 0, "raman_active": false, "kinetic_energy": "Ni 47%, Mn 35%"}, {"frequency_cm-1": 207, "symmetry": "Eg", "relative_intensity": null, "raman_active": true, "kinetic_energy": "Mg 71%, O 29%"}, {"frequency_cm-1": 260, "symmetry": "A2u (∥ c)", "relative_intensity": 2, "raman_active": false, "kinetic_energy": "Mn 31%, Ni 28%, Mg 21%"}, {"frequency_cm-1": 269, "symmetry": "Eu (⊥ c)", "relative_intensity": 0, "raman_active": false, "kinetic_energy": "Mg 80%, O 16%"}, {"frequency_cm-1": 276, "symmetry": "B2u", "relative_intensity": null, "raman_active": false, "kinetic_energy": "Mg 82%, O 18%"}, {"frequency_cm-1": 318, "symmetry": "Eu (⊥ c)", "relative_intensity": 0, "raman_active": false, "kinetic_energy": "Mg 84%"}, {"frequency_cm-1": 320, "symmetry": "A1g", "relative_intensity": null, "raman_active": true, "kinetic_energy": "Mg 74%, O 26%"}, {"frequency_cm-1": 324, "symmetry": "A2u (∥ c)", "relative_intensity": 6, "raman_active": false, "kinetic_energy": "Mg 81%"}, {"frequency_cm-1": 330, "symmetry": "B1g", "relative_intensity": null, "raman_active": true, "kinetic_energy": "Mg 100%"}, {"frequency_cm-1": 363, "symmetry": "Eu (⊥ c)", "relative_intensity": 100, "raman_active": false, "kinetic_energy": "O 69%, Mg 24%", "motion": "stretches Ni–O and Mg–O"}, {"frequency_cm-1": 363, "symmetry": "Eg", "relative_intensity": null, "raman_active": true, "kinetic_energy": "Mg 100%"}, {"frequency_cm-1": 378, "symmetry": "A2u (∥ c)", "relative_intensity": 24, "raman_active": false, "kinetic_energy": "O 57%, Mg 35%"}, {"frequency_cm-1": 381, "symmetry": "Eu (⊥ c)", "relative_intensity": 18, "raman_active": false, "kinetic_energy": "O 76%, Mg 21%", "motion": "stretches Mg–O"}, {"frequency_cm-1": 391, "symmetry": "Eg", "relative_intensity": null, "raman_active": true, "kinetic_energy": "O 71%, Mg 29%", "motion": "stretches Mg–O"}, {"frequency_cm-1": 392, "symmetry": "A2u (∥ c)", "relative_intensity": 24, "raman_active": false, "kinetic_energy": "Mg 76%, O 23%", "motion": "stretches Mg–O"}, {"frequency_cm-1": 397, "symmetry": "Eu (⊥ c)", "relative_intensity": 0, "raman_active": false, "kinetic_energy": "Mg 96%", "motion": "stretches Mg–O"}, {"frequency_cm-1": 397, "symmetry": "B2u", "relative_intensity": null, "raman_active": false, "kinetic_energy": "O 88%", "motion": "stretches Mg–O"}, {"frequency_cm-1": 414, "symmetry": "Eu (⊥ c)", "relative_intensity": 0, "raman_active": false, "kinetic_energy": "O 84%, Mg 15%", "motion": "stretches Mg–O"}, {"frequency_cm-1": 439, "symmetry": "Eu (⊥ c)", "relative_intensity": 0, "raman_active": false, "kinetic_energy": "O 92%", "motion": "stretches Mg–O"}, {"frequency_cm-1": 441, "symmetry": "B2u", "relative_intensity": null, "raman_active": false, "kinetic_energy": "O 94%", "motion": "stretches Mg–O"}, {"frequency_cm-1": 442, "symmetry": "A2u (∥ c)", "relative_intensity": 0, "raman_active": false, "kinetic_energy": "O 87%", "motion": "stretches Mg–O"}, {"frequency_cm-1": 457, "symmetry": "A1g", "relative_intensity": null, "raman_active": true, "kinetic_energy": "O 99%"}, {"frequency_cm-1": 475, "symmetry": "Eg", "relative_intensity": null, "raman_active": true, "kinetic_energy": "O 100%", "motion": "stretches Mg–O"}, {"frequency_cm-1": 499, "symmetry": "Eu (⊥ c)", "relative_intensity": 5, "raman_active": false, "kinetic_energy": "O 93%"}, {"frequency_cm-1": 520, "symmetry": "A2u (∥ c)", "relative_intensity": 7, "raman_active": false, "kinetic_energy": "O 82%, Mg 18%", "motion": "stretches Mg–O"}, {"frequency_cm-1": 532, "symmetry": "Eu (⊥ c)", "relative_intensity": 1, "raman_active": false, "kinetic_energy": "O 98%"}, {"frequency_cm-1": 584, "symmetry": "A2u (∥ c)", "relative_intensity": 1, "raman_active": false, "kinetic_energy": "O 80%, Mg 17%"}, {"frequency_cm-1": 626, "symmetry": "A1g", "relative_intensity": null, "raman_active": true, "kinetic_energy": "O 75%, Mg 25%"}]}, "structure": {"cell": {"a": 4.243, "c": 8.473}, "sites": [["Mg", "1a", 0, 0, 0], ["Mg", "1c", 0.5, 0.5, 0], ["Mg", "4i", 0, 0.5, 0.249], ["Ni", "1b", 0, 0, 0.5], ["Mn", "1d", 0.5, 0.5, 0.5], ["O", "2e", 0, 0.5, 0.5], ["O", "2f", 0, 0.5, 0], ["O", "2g", 0, 0, 0.2501], ["O", "2h", 0.5, 0.5, 0.2419]], "relaxed_in": "r²SCAN+U (U = 2.4 eV on Ni and 1.7 eV on Mn)", "starting_structure": "a calculated one from the Materials Project"}, "ground_state": {"method": "r²SCAN+U", "program": "dft", "energy_above_hull_meV_per_atom": 20, "magnetic_order": "antiferromagnetic"}, "notes_on_the_results": {"notes": ["The Born charges, as means over directions and each element's atoms, are 2.03 for Mg, 1.98 for Ni, 2.25 for Mn and −2.05 for O. A line's dipole needn't follow from the mean Born charges, since their principal values run from −2.50 to −1.51 for O.", "The remaining notes are on the crystal's structure and ground state.", "Another structure of this formula, one from the Materials Project in space group P4/mmm too but with its atoms arranged differently, lies 6 meV per atom below the crystal.", "The lowest calculated mixture of competing phases rests on the fitted energy of Ni, with which that metal's compounds are usually off by 0.1 eV for each of its atoms, and seldom by over 0.3. Alloys and other metal-rich compounds of Ni are left out in r²SCAN+U, and one of them might lower the mixture."]}, "run_times": {"this_property": ["r²SCAN+U finite-difference Γ-point phonons with their ground state (32 atoms, 64 k-points, spin-polarised): 5.7 min on 16 vCPUs (AMD EPYC).", "r²SCAN+U single point with Berry-phase polarisation, 22 runs (32 atoms, 100 k-points, spin-polarised): 12 to 83 s each on 16 vCPUs, summing to 15 min.", "HSE06 single point (32 atoms, 3×3×3 k-mesh, spin-polarised): 42 s on 16 vCPUs (Intel Xeon).", "HSE06 DFPT permittivity and Born charges with their ground state (32 atoms, 3×3×3 k-mesh, further k-points of its own for the field's response, spin-polarised): 9.6 min on 32 vCPUs (Intel Xeon).", "Together these used 11 vCPU-hours."]}}